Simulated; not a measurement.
{"formula": "Ag8SnSe6", "space_group": "Pmn2_1", "property": "orbital make-up of the electronic states", "method": {"name": "r²SCAN, with Löwdin's projections of the states", "program": "our DFT code", "known_error": "In our tests on 61 crystals, our DFT code and VASP agreed within 0.05 eV on a centre and 1 point on a share nine times in ten, but another choice of orbitals often changes a share by 10 to 60% of itself, and typically moves a centre by 0.1 eV, or by 0.3 for an early metal's d and 0.7 for a metal's p."}, "notes": ["Our DFT code projects the states on free atoms' orbitals, made orthogonal by Löwdin's method, and our own script averages over energy, so counts and shares are approximate.", "A shell's centre is the mean energy of the middle 80% of its filled states, over all its element's atoms, and its marks are the means around their 10% and 90% points. Its count includes its share of the bonds, so a formally empty shell has one too.", "Energies are from the valence-band top, and states are counted down to −12 eV, or −17 for Sn 5s, Sn 5p and Se 4p. A shell may have gaps between its marks, so its centre is a mean and needn't be a level. Weight in a distant band can pull a mark far out, and the centre too.", "The shares of the highest filled and the lowest empty state are means over any states that are degenerate with them. Those within 0.3 eV can differ, since a flatter band nearby can outweigh that state.", "These states are calculated without spin–orbit coupling, which would split Se 4p and Sn 5p.", "The remaining notes are on the crystal's structure and ground state.", "A crystal with this formula and space group has been made, but this one began from another, predicted structure, and needn't have the same arrangement of atoms.", "r²SCAN puts Cu's and Ag's filled d levels too high, so such a compound's gap is typically 0.6 to 1.1 eV too narrow, and can close."], "caution": "Some of these results are doubtful; see the notes after them.", "values": {"filled_shells": {"Ag 4d": {"electrons_per_atom": 9.8, "centre_eV": -3.57, "lower_mark_eV": -4.7, "upper_mark_eV": -2.2}, "Sn 5s": {"electrons_per_atom": 1.3, "centre_eV": -8.37, "lower_mark_eV": -13.8, "upper_mark_eV": -5.2}, "Sn 5p": {"electrons_per_atom": 2.1, "centre_eV": null, "lower_mark_eV": null, "upper_mark_eV": -1.8}, "Se 4p": {"electrons_per_atom": 4.8, "centre_eV": -2.78, "lower_mark_eV": -5.2, "upper_mark_eV": -0.5}}, "shares_within_0.3_eV_of_the_valence_band_top_percent": {"Se 4p": 65, "Ag 4d": 28, "the rest": 6}, "shares_within_0.3_eV_of_the_conduction_band_bottom_percent": {"Se 4p": 27, "Sn 5s": 10, "Ag 4d": 8, "the rest": 55}, "shares_of_the_highest_filled_state_percent": {"Se 4p": 70, "Ag 4d": 27, "the rest": 3}, "shares_of_the_lowest_empty_state_percent": {"Se 4p": 20, "Sn 5s": 11, "Ag 4d": 7, "the rest": 61}}, "structure": {"cell": {"a": 8.06, "b": 7.844, "c": 11.019}, "sites": [["Ag", "2a", 0, 0.1218, 0], ["Ag", "2a", 0, 0.2104, 0.429], ["Ag", "4b", 0.1922, 0.0343, 0.2228], ["Ag", "4b", 0.2176, 0.6667, 0.0982], ["Ag", "4b", 0.2121, 0.6118, 0.824], ["Sn", "2a", 0, 0.7487, 0.475], ["Se", "2a", 0, 0.0051, 0.6129], ["Se", "2a", 0, 0.3131, 0.2028], ["Se", "2a", 0, 0.5004, 0.6221], ["Se", "2a", 0, 0.7912, 0.9556], ["Se", "4b", 0.2404, 0.2536, 0.8478]], "relaxed_in": "r²SCAN", "starting_structure": "a calculated one from the Open Quantum Materials Database"}, "ground_state": {"method": "r²SCAN", "program": "our DFT code", "energy_above_hull_meV_per_atom": 0, "magnetic_order": "none"}, "notes_on_the_results": {"notes": ["Part of Sn 5p lies far down, among the s bands, which pull its lower mark down to −13.0 eV, and can pull its centre too, which comes out at −5.43 eV, so neither is given as a value.", "At the conduction-band bottom the band is so light that few k-points lie near it, so the shares within 0.3 eV of it may be off by 10 points.", "The rest of the states lies in shells that aren't named, such as most elements' outer s, or in no orbital, as between the atoms. At the conduction-band bottom it is so large that the named shells are a poor description. Most metals' empty p shells aren't projected on, so their neighbours' counts and shares take in part of that weight."]}, "run_times": {"this_property": ["Our DFT code, r²SCAN single point with density of states (30 atoms, 48 k-points, 245-point k-mesh for the density of states): 6.0 min on 16 vCPUs (Intel Xeon)."]}}